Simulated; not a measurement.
{"formula": "C9H11NO3S", "space_group": "P2_1/m", "property": "relaxed structure and formation energy", "method": {"name": "r²SCAN+rVV10", "program": "dft", "known_error": "On molecular and organic crystals with hydrogen in our tests, none with a Hubbard U, it put 14 formation energies 0.1 eV per atom below their measured enthalpies, and made volumes 5% too small, on average. Its competing phases and elements may have used any of our builds. Put on one zero, their energies agreed within 0.13 meV per atom in nine of ten, but about one magnetic run in fifty ended in another state."}, "notes": ["The hull is built from a list of measured and predicted phases of these elements, in the same method. Most of those were relaxed by a learned potential and then loosely by DFT, which in a few left the potential's cell as it was.", "The formation energy leaves out zero-point energy, which matters with so much hydrogen, and in our tests those of compounds rich in N–H bonds lay 0.06 to 0.19 eV per atom below their measured enthalpies.", "The cohesive energy is relative to free atoms, and not to free molecules.", "An organic compound can lie far above the hull and still keep, since its bonds change only over high barriers.", "The groups are judged by their atoms' distances, and leave out bonds to metals.", "A label such as C1 counts that element's sites, in the structure's order.", "The formation energy is relative to graphite, H₂ molecules, O₂ molecules, N₂ molecules and orthorhombic S₈.", "Our list of phases has no other structure of this formula, so none was compared.", "In a crystal of molecules, the gap in r²SCAN+rVV10 was typically 35 to 45% narrower than by G₀W₀ in our tests."], "values": {"formation_energy_eV_per_atom": -0.256, "energy_above_hull_meV_per_atom": 226, "cohesive_energy_eV_per_atom": 4.72, "band_gap_eV": 2.91, "gap_is_direct": false, "least_direct_gap_eV": 2.95, "density_g_per_cm3": 1.45, "volume_Å3_per_atom": 9.76, "magnetic_order": "none", "covalent_groups_of_non_metals_per_formula_unit": {"C9H11NO3S": 1}, "dimensions_of_bonding": 0, "is_polar": false, "nearest_neighbours_Å": {"H–N": 1.01, "C–H": 1.08, "C–O": 1.22, "C–C": 1.36, "C–S": 1.66}, "neighbours": {"C1": "2 C at 1.37 and 1.46 Å and 1 O at 1.37 Å", "C2 and C3": "1 H at 1.08 Å and 2 C at 1.36 to 1.42 Å (C–C–C 106 to 107°)", "C4": "1 H at 1.08 Å, 1 O at 1.36 Å and 1 C at 1.36 Å (O–C–C 110°)", "C5": "1 H at 1.09 Å, 1 O at 1.47 Å and 2 C at 1.51 Å", "C6": "1 O at 1.31 Å, 1 N at 1.37 Å (O–C–N 113°) and 1 S at 1.66 Å", "C7": "1 O at 1.22 Å, 1 N at 1.40 Å and 1 C at 1.46 Å", "C8": "3 H at 1.09 Å and 1 C at 1.51 Å", "H1, H2, H3, H4, H6, H7 and H8": "1 C at 1.08 to 1.09 Å", "H5": "1 N at 1.01 Å, with 1 O to the side at 2.18 Å (N–H···O 107°)", "O1": "2 C at 1.36 and 1.37 Å (107° apart)", "O2": "2 C at 1.31 and 1.47 Å (122° apart)", "O3": "1 C at 1.22 Å", "N": "1 H at 1.01 Å and 2 C at 1.37 and 1.40 Å (C–N–C 130°)", "S": "1 C at 1.66 Å"}, "lowest_mixture_of_other_formulas": [{"formula": "H2O", "space_group": "R-3", "share_of_atoms": 0.36, "formation_energy_eV_per_atom": -1.067, "structure_is_from": "the Materials Project"}, {"formula": "C", "share_of_atoms": 0.35}, {"formula": "(NH4)2S", "space_group": "Fm-3m", "share_of_atoms": 0.165, "formation_energy_eV_per_atom": -0.377, "structure_is_from": "OQMD"}, {"formula": "(NH4)2S5", "space_group": "P2_1/c", "share_of_atoms": 0.075, "formation_energy_eV_per_atom": -0.3, "structure_is_from": "the Materials Project"}, {"formula": "CH4", "space_group": "I-43m", "share_of_atoms": 0.05, "formation_energy_eV_per_atom": -0.258, "structure_is_from": "the Materials Project"}], "energy_above_that_mixture_meV_per_atom": 226}, "structure": {"cell": {"a": 7.563, "b": 6.574, "c": 10.256, "beta": 106.93}, "sites": [["C", "2e", 0.03, 0.25, 0.0726], ["C", "2e", 0.1047, 0.25, 0.2111], ["C", "2e", 0.2991, 0.25, 0.2365], ["C", "2e", 0.3312, 0.25, 0.1123], ["C", "2e", 0.3321, 0.25, 0.6694], ["C", "2e", 0.6671, 0.25, 0.7377], ["C", "2e", 0.8388, 0.25, 0.9875], ["C", "4f", 0.2354, 0.0586, 0.6925], ["H", "2e", 0.0276, 0.25, 0.2844], ["H", "2e", 0.3565, 0.25, 0.5696], ["H", "2e", 0.4017, 0.25, 0.335], ["H", "2e", 0.4544, 0.25, 0.0793], ["H", "2e", 0.9413, 0.25, 0.8224], ["H", "4f", 0.0957, 0.0564, 0.622], ["H", "4f", 0.2264, 0.0529, 0.7968], ["H", "4f", 0.309, 0.5765, 0.6752], ["O", "2e", 0.1688, 0.25, 0.0113], ["O", "2e", 0.514, 0.25, 0.7723], ["O", "2e", 0.7104, 0.25, 0.0366], ["N", "2e", 0.8222, 0.25, 0.8484], ["S", "2e", 0.6929, 0.25, 0.5822]], "relaxed_in": "r²SCAN+rVV10", "before_relaxation": {"source": "a measured one from the Crystallography Open Database", "space_group": "P2_1/m", "cell": {"a": 7.679, "b": 7.004, "c": 10.372, "beta": 107.43}, "sites": [["C", "2e", 0.0237, 0.25, 0.0706], ["C", "2e", 0.1005, 0.25, 0.2062], ["C", "2e", 0.2903, 0.25, 0.2314], ["C", "2e", 0.3197, 0.25, 0.1119], ["C", "2e", 0.3352, 0.25, 0.6649], ["C", "2e", 0.6627, 0.25, 0.7377], ["C", "2e", 0.833, 0.25, 0.9866], ["C", "4f", 0.2387, 0.0728, 0.6891], ["H", "2e", 0.0387, 0.25, 0.2709], ["H", "2e", 0.3501, 0.25, 0.5743], ["H", "2e", 0.3784, 0.25, 0.3156], ["H", "2e", 0.4345, 0.25, 0.0989], ["H", "2e", 0.917, 0.25, 0.831], ["H", "4f", 0.1163, 0.0717, 0.6288], ["H", "4f", 0.2353, 0.0715, 0.7808], ["H", "4f", 0.3028, 0.538, 0.6729], ["O", "2e", 0.1571, 0.25, 0.0096], ["O", "2e", 0.5136, 0.25, 0.7708], ["O", "2e", 0.7086, 0.25, 0.0334], ["N", "2e", 0.8151, 0.25, 0.8495], ["S", "2e", 0.6872, 0.25, 0.5863]]}}, "measured": ["Measured at an unlisted temperature: a = 7.679 Å, b = 7.004 Å, c = 10.372 Å and β = 107.43° (Morales et al., Acta Crystallographica C, 2000; COD 2011236). The relaxed volume is 8.3% smaller. In the measured cell, the relaxed fractional coordinates put every atom but H within 0.12 Å of its measured place, and every H within 0.29 Å. A measured place of H is often rough, above all where it was found with X-rays, which hardly see H and put it too near the atom that it is bonded to."], "notes_on_the_results": {"notes": ["DFT reaches this structure both by itself and after a learned potential has taken the relaxation's first steps. No distortion of lower symmetry was looked for, except any that an order of spins or orbitals brings, so the crystal may be unstable against one.", "Its volume ends 8% smaller and its cell's b ends 6% shorter than in the measured structure from which it began. The calculation leaves out thermal and zero-point expansion.", "The strongest bonds, judged by their lengths, form separate C₉H₁₁O₃NS groups, and the shortest contact between those is H–O at 2.11 Å. Between atoms other than H it is C–O at 3.18 Å.", "No moments survive from a start with parallel spins.", "The band gap is indirect, from Γ to the zone-boundary point k = (0.5, 0.5, 0). The least direct gap lies at the zone-boundary point k = (0.5, 0, −0.5). Here k is in the reciprocal axes of the conventional cell."]}, "run_times": {"relaxation_and_ground_state": ["The learned potential PET-MAD, first guess at the structure, which DFT may not use (50 atoms): 38 s on 4 vCPUs (AMD EPYC).", "r²SCAN+rVV10 single point, 2 runs (50 atoms, spin-polarised): 10 s (24 k-points) and 11 s (18 k-points) on 16 vCPUs (AMD EPYC).", "r²SCAN+rVV10 relaxation, 4 runs (50 atoms): from 10 s (12 k-points, 2 steps) to 17 s (18 k-points, 14 steps) on 16 vCPUs (AMD EPYC), summing to 50 s.", "r²SCAN+rVV10 single point with band energies, 2 runs (50 atoms, 24 k-points): 9 s (bands at 32 k-points) and 19 s (bands at 64 k-points) on 16 vCPUs (AMD EPYC).", "Together these used 29 vCPU-minutes."]}}